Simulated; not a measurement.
{"subject": "A step of wet etching: the Si–N bond of Si(NHSiH₃)₂(NH₂)–NHSiH₃, attacked in water by OH⁻ with N(CH₃)₄⁺, with 3 further water molecules", "context": "The cluster is a free molecule that stands for one site of silicon nitride, with no lattice to hold it. The etchant is met in concentrated TMAH. Clusters and etchants are crossed systematically, so this needn't be a workable etch, and one step's rate isn't a film's etch rate.", "cluster_smiles": "N[Si:1](N[SiH3])(N[SiH3])[NH:2][SiH3]", "etchant_smiles": "[OH-:3].C[N+](C)(C)C", "numbered_atoms": "1 is the centre, 2 leaves it, and 3 or an atom like it attacks. Protons on N, O, S and halogens are free to move, so the names are of the starting forms.", "total_charge": 0, "method": {"search": "A learned potential (OrbMol-v2), with a correction for the solvent that we fitted to DFT, searched at random for the complexes, intermediates and saddles, with protons passing directly or by way of the other molecules. It kept only paths on which the named etchant breaks the named bond, though a water may bind the centre too, and which leave the cluster's other bonds whole. So an attack by another of the molecules, on another bond or on a capping group may be faster. Most of that search ran on a quicker network that we taught to copy the potential, which then refined the lowest. All structures are closed shells, so no path by way of radicals, or of the solid's own electrons and holes, was searched.", "structures_and_vibrations": "B3LYP-D4 in PySCF, in a C-PCM continuum of water with SMD's radii (but at least 2 Å for metals), then converged the lowest candidates, followed each saddle downhill to both its ends by relaxations in short steps, and gave the vibrations, by differences of its forces. Its basis is def2-SVP on H to F, and def2-TZVP on heavier atoms without the main groups' f functions, with diffuse functions on N, chalcogens and halogens. Every structure, vibration and energy here is from DFT or beyond. ", "energies": "Final energies are single points by PySCF, in the def2-TZVPD basis with density fitting, in SMD's continuum of water at 25 °C, with SMD18's radii for Br and I and at least 2 Å for each metal. Elements past Kr have def2's scalar-relativistic core potentials, and there is no other relativity, no spin–orbit coupling and no counterpoise correction. The second continuum is C-PCM, with 1.2 times the van der Waals radii (1.32 Å for H, and at least 2.4 Å for metals) and no surface tensions. The values in a vacuum are on the same structures. There most ions with two or more negative charges don't bind their last electrons, which only the basis holds in. CCSD(T) is a composite estimate of its basis limit in a vacuum, with ωB97M-V's solvation energy added: Hartree–Fock in quadruple zeta, MP2's correlation extrapolated from triple and quadruple zeta (both by PySCF), and Psi4's DLPNO-CCSD(T) less its local MP2 in triple zeta, with its normal cut-offs, but for a tight one on pairs and looser ones on triples. The bases are jun-cc-pV(n+d)Z for H, B to F and Al to Cl, cc-pwCVnZ for the d block, and aug-cc-pwCVnZ less its highest diffuse shell for the heavier p block, with core potentials from Cu on. The d block's outer cores and the heavier p block's d shells are correlated, and other cores are frozen. On 14 small reactions of ours, the local approximation was 0.014 eV (0.6% of their mean size) from canonical CCSD(T) on average, and at most 0.04 eV (3%), and bound every complex a little too weakly.", "charges_and_bond_orders": "Charges, Wiberg's bond orders (both in intrinsic atomic orbitals) and frontier levels are ωB97M-V's in SMD. Atoms are numbered by their lines in that point's own structure, and angles are in degrees.", "free_energies": "A free energy adds to each method's energy the zero-point and thermal terms of a rigid rotor and harmonic oscillator, with Grimme's free-rotor entropy for soft modes, at 1 mol/L. Each state is the lowest arrangement that was found for it, with no symmetry number or entropy of conformers, so values are for one bond. Changes of conformer and of hydrogen bonds, the moves of protons away from an intermediate's centre or within the reactants' and products' complexes, and a metal's uptake of water are all taken to be fast.", "barriers_and_rates": "The barrier is the largest rise in free energy along the path, from the separate reactants, their complex, or any intermediate that is reached before that rise's top. B3LYP-D4, with estimated thermal terms, judges which minima off the path are so reached. But where such a minimum seemed deep enough to raise the barrier, and its way in lay within about 30 kJ/mol of that top, ωB97M-V at 25 °C settles it for all methods. Every method's barrier is along the path that is lowest by ωB97M-V, which needn't be its own lowest. Rates are Eyring's, with no tunnelling or recrossing. The continuum is that of pure water at 25 °C at every temperature, which is a rough stand-in for a hot or concentrated bath, and its own entropy is counted in the energy. Bringing molecules together costs a gas's entropy here, so a barrier from the separate reactants probably grows too fast with temperature, by roughly 15 kJ/mol in 100 K, and these rates give no reliable activation energy."}, "known_errors": "These calculations missed their check against measurements, in every method. On 31 measured rates of molecules in water, ωB97M-V's barriers are 13 kJ/mol (17%) off on average, which is over a hundredfold in rate. It orders 49 of 53 clearly different pairs of molecules' rates rightly, but its differences are about as far off as the measured ones are large. Against 19 etch rates of Si, Ge and their compounds, each taken as one site's barrier, it's 27 kJ/mol (30%) off, and orders only 16 of 21 clear pairs rightly, so it doesn't predict selectivities. Its 22 activation energies are 30 kJ/mol (51%) too low on average. No molecule tested an oxidation, fluoride's attack on Si, or any bond of Si or Ge but Si–O, and nothing tested HfO₂, ZrO₂, a low-k film or any III–V compound but AlN. For Si–N bonds, ωB97M-V's barriers are 38 kJ/mol (40%) too low on average against six etch rates of silicon nitride, and they wrongly make it faster than silica in dilute HF. Water's own path also runs in such a bath, so a barrier above water's doesn't mean that this etchant slows the step. In our own tests, three new searches in place of the one, with an earlier and less thorough way of following them up, moved 102 barriers by 4 kJ/mol (6%) on average, 13 of them by over 10, and by at most 26. Converging and vibrating the structures again in a triple-zeta basis on every atom moved 21 smaller cases' barriers by 1.2 kJ/mol (1.4%) on average, and by at most 4. The forces leave out the grid's response. Adding it, on a finer grid, moved 34 structures' free energies by 0.3 kJ/mol on average (0.4% of a typical barrier), and by at most 3.", "separate_reactants": {"about": "The zero of every level is the cluster alone at 1 mol/L, and the etchant together with its waters at 1 mol/L, each in the continuum. That leaves out the coming together of C₄H₁₂N⁺ and OH⁻ from a dilute bath, whose free energy is +6 kJ/mol by ωB97M-V at 1 mol/L, from three waters round each.", "cluster": {"centre": "Si2", "centre's_charge": 1.76, "centre's_neighbours": [{"atoms": "Si2–N7", "group": "NH(Si), which leaves", "length_ang": 1.724, "bond_order": 0.75, "charge": -1.2, "hydrogen_bonds_accepted": 0}, {"atoms": "Si2–N1", "group": "NH₂", "length_ang": 1.716, "bond_order": 0.82, "charge": -1.05, "hydrogen_bonds_accepted": 0, "angle_from_the_leaving_atom": 110}, {"atoms": "Si2–N3", "group": "NH(Si)", "length_ang": 1.729, "bond_order": 0.73, "charge": -1.2, "hydrogen_bonds_accepted": 0, "angle_from_the_leaving_atom": 106}, {"atoms": "Si2–N5", "group": "NH(Si)", "length_ang": 1.72, "bond_order": 0.76, "charge": -1.19, "hydrogen_bonds_accepted": 0, "angle_from_the_leaving_atom": 109}], "highest_filled_eV": -9.426, "lowest_empty_eV": 0.859}, "etchant_with_its_waters": {"molecules": "C₄H₁₂N⁺ + OH⁻ + 3 H₂O", "highest_filled_eV": -9.823}}, "mechanism": "associative: the centre takes a new group, and the bond breaks afterwards", "lowest_path_found": [{"point": "the reactants' complex", "molecules": "Si₄H₁₄N₄ + C₄H₁₂N⁺ + OH⁻ + 3 H₂O", "free_energy_at_25_C_kJ_per_mol": {"ωB97M-V": 24.1, "PBE0-D3(BJ)": 20.4, "r²SCAN-D4": 19.5, "LC-ωPBE-D3(BJ)": 25.5, "ωB97M-V in C-PCM": 24.0}, "energy_without_thermal_terms_by_ωB97M-V_kJ_per_mol": -47.1, "centre": "Si2", "centre's_charge": 1.74, "centre's_neighbours": [{"atoms": "Si2–N7", "group": "NH(Si), which leaves", "length_ang": 1.727, "bond_order": 0.75, "charge": -1.19, "hydrogen_bonds_accepted": 0}, {"atoms": "Si2–N1", "group": "NH₂", "length_ang": 1.733, "bond_order": 0.78, "charge": -1.0, "hydrogen_bonds_accepted": 1, "angle_from_the_leaving_atom": 115}, {"atoms": "Si2–N3", "group": "NH(Si)", "length_ang": 1.71, "bond_order": 0.79, "charge": -1.2, "hydrogen_bonds_accepted": 0, "angle_from_the_leaving_atom": 108}, {"atoms": "Si2–N5", "group": "NH(Si)", "length_ang": 1.723, "bond_order": 0.75, "charge": -1.19, "hydrogen_bonds_accepted": 0, "angle_from_the_leaving_atom": 106}]}, {"point": "saddle 1", "what": "Between the two ends of its descents, Si2–O9 forms.", "unstable_mode_per_cm": "115i", "that_mode_mostly_changes": ["Si2–O9"], "free_energy_at_25_C_kJ_per_mol": {"ωB97M-V": 45.0, "PBE0-D3(BJ)": 47.6, "r²SCAN-D4": 45.3, "LC-ωPBE-D3(BJ)": 47.5, "ωB97M-V in C-PCM": 47.3}, "energy_without_thermal_terms_by_ωB97M-V_kJ_per_mol": -25.9, "centre": "Si2", "centre's_charge": 1.71, "centre's_neighbours": [{"atoms": "Si2–N7", "group": "NH(Si), which leaves", "length_ang": 1.729, "bond_order": 0.76, "charge": -1.17, "hydrogen_bonds_accepted": 0}, {"atoms": "Si2–N1", "group": "NH₂", "length_ang": 1.751, "bond_order": 0.74, "charge": -0.99, "hydrogen_bonds_accepted": 1, "angle_from_the_leaving_atom": 118}, {"atoms": "Si2–N3", "group": "NH(Si)", "length_ang": 1.758, "bond_order": 0.7, "charge": -1.18, "hydrogen_bonds_accepted": 0, "angle_from_the_leaving_atom": 102}, {"atoms": "Si2–N5", "group": "NH(Si)", "length_ang": 1.725, "bond_order": 0.77, "charge": -1.17, "hydrogen_bonds_accepted": 0, "angle_from_the_leaving_atom": 116}, {"atoms": "Si2–O9", "group": "OH", "length_ang": 2.582, "bond_order": 0.15, "charge": -0.94, "hydrogen_bonds_accepted": 2, "angle_from_the_leaving_atom": 80}]}, {"point": "intermediate 1", "what": "an adduct", "molecules": "Si₄H₁₅N₄O⁻ + C₄H₁₂N⁺ + 3 H₂O", "free_energy_at_25_C_kJ_per_mol": {"ωB97M-V": 22.5, "PBE0-D3(BJ)": 24.8, "r²SCAN-D4": 24.1, "LC-ωPBE-D3(BJ)": 24.9, "ωB97M-V in C-PCM": 20.8}, "energy_without_thermal_terms_by_ωB97M-V_kJ_per_mol": -63.3, "centre": "Si2", "centre's_charge": 1.68, "centre's_neighbours": [{"atoms": "Si2–N7", "group": "NH(Si), which leaves", "length_ang": 1.762, "bond_order": 0.72, "charge": -1.16, "hydrogen_bonds_accepted": 0}, {"atoms": "Si2–N1", "group": "NH₂", "length_ang": 1.784, "bond_order": 0.69, "charge": -0.98, "hydrogen_bonds_accepted": 1, "angle_from_the_leaving_atom": 119}, {"atoms": "Si2–N3", "group": "NH(Si)", "length_ang": 1.86, "bond_order": 0.56, "charge": -1.16, "hydrogen_bonds_accepted": 0, "angle_from_the_leaving_atom": 91}, {"atoms": "Si2–N5", "group": "NH(Si)", "length_ang": 1.76, "bond_order": 0.72, "charge": -1.16, "hydrogen_bonds_accepted": 0, "angle_from_the_leaving_atom": 122}, {"atoms": "Si2–O9", "group": "OH", "length_ang": 1.863, "bond_order": 0.47, "charge": -0.86, "hydrogen_bonds_accepted": 2, "angle_from_the_leaving_atom": 90}]}, {"point": "saddle 2", "what": "Between the two ends of its descents, H46 moves from O15 to N7.", "unstable_mode_per_cm": "844i", "that_mode_mostly_changes": ["O15–H46", "N7–H46"], "free_energy_at_25_C_kJ_per_mol": {"ωB97M-V": 41.8, "PBE0-D3(BJ)": 40.2, "r²SCAN-D4": 34.2, "LC-ωPBE-D3(BJ)": 41.4, "ωB97M-V in C-PCM": 52.3}, "energy_without_thermal_terms_by_ωB97M-V_kJ_per_mol": -29.5, "centre": "Si2", "centre's_charge": 1.69, "centre's_neighbours": [{"atoms": "Si2–N7", "group": "NH₂(Si), which leaves", "length_ang": 1.999, "bond_order": 0.45, "charge": -1.03, "hydrogen_bonds_accepted": 0}, {"atoms": "Si2–N1", "group": "NH₂", "length_ang": 1.774, "bond_order": 0.71, "charge": -0.99, "hydrogen_bonds_accepted": 1, "angle_from_the_leaving_atom": 90}, {"atoms": "Si2–N3", "group": "NH(Si)", "length_ang": 1.75, "bond_order": 0.73, "charge": -1.17, "hydrogen_bonds_accepted": 0, "angle_from_the_leaving_atom": 89}, {"atoms": "Si2–N5", "group": "NH(Si)", "length_ang": 1.751, "bond_order": 0.72, "charge": -1.16, "hydrogen_bonds_accepted": 0, "angle_from_the_leaving_atom": 89}, {"atoms": "Si2–O9", "group": "OH", "length_ang": 1.786, "bond_order": 0.52, "charge": -0.91, "hydrogen_bonds_accepted": 0, "angle_from_the_leaving_atom": 178}], "other_changing_bonds": [{"atoms": "N7–H46", "length_ang": 1.222, "bond_order": 0.51}, {"atoms": "O15–H46", "length_ang": 1.308, "bond_order": 0.35}], "other_imaginary_modes_counted_as_real_per_cm": ["9i"]}, {"point": "intermediate 2", "what": "an adduct", "molecules": "Si₄H₁₆N₄O + C₄H₁₂N⁺ + OH⁻ + 2 H₂O", "free_energy_at_25_C_kJ_per_mol": {"ωB97M-V": 40.0, "PBE0-D3(BJ)": 41.5, "r²SCAN-D4": 38.5, "LC-ωPBE-D3(BJ)": 42.2, "ωB97M-V in C-PCM": 46.6}, "energy_without_thermal_terms_by_ωB97M-V_kJ_per_mol": -40.7, "centre": "Si2", "centre's_charge": 1.7, "centre's_neighbours": [{"atoms": "Si2–N7", "group": "NH₂(Si), which leaves", "length_ang": 2.153, "bond_order": 0.34, "charge": -0.96, "hydrogen_bonds_accepted": 0}, {"atoms": "Si2–N1", "group": "NH₂", "length_ang": 1.753, "bond_order": 0.75, "charge": -1.0, "hydrogen_bonds_accepted": 1, "angle_from_the_leaving_atom": 87}, {"atoms": "Si2–N3", "group": "NH(Si)", "length_ang": 1.746, "bond_order": 0.73, "charge": -1.17, "hydrogen_bonds_accepted": 0, "angle_from_the_leaving_atom": 87}, {"atoms": "Si2–N5", "group": "NH(Si)", "length_ang": 1.741, "bond_order": 0.73, "charge": -1.17, "hydrogen_bonds_accepted": 0, "angle_from_the_leaving_atom": 86}, {"atoms": "Si2–O9", "group": "OH", "length_ang": 1.747, "bond_order": 0.57, "charge": -0.91, "hydrogen_bonds_accepted": 0, "angle_from_the_leaving_atom": 176}], "imaginary_modes_counted_as_real_per_cm": ["27i"]}, {"point": "saddle 3", "what": "Between the two ends of its descents, Si2–N7 breaks.", "unstable_mode_per_cm": "70i", "that_mode_mostly_changes": ["Si2–N7"], "free_energy_at_25_C_kJ_per_mol": {"ωB97M-V": 38.1, "PBE0-D3(BJ)": 42.9, "r²SCAN-D4": 38.7, "LC-ωPBE-D3(BJ)": 42.0, "ωB97M-V in C-PCM": 42.1}, "energy_without_thermal_terms_by_ωB97M-V_kJ_per_mol": -31.3, "note": "By ωB97M-V, with the thermal terms, it lies under a neighbouring minimum, and so is no barrier from that side.", "centre": "Si2", "centre's_charge": 1.73, "centre's_neighbours": [{"atoms": "Si2–N7", "group": "NH₂(Si), which leaves", "length_ang": 2.36, "bond_order": 0.23, "charge": -0.97, "hydrogen_bonds_accepted": 0}, {"atoms": "Si2–N1", "group": "NH₂", "length_ang": 1.732, "bond_order": 0.8, "charge": -1.03, "hydrogen_bonds_accepted": 0, "angle_from_the_leaving_atom": 83}, {"atoms": "Si2–N3", "group": "NH(Si)", "length_ang": 1.74, "bond_order": 0.73, "charge": -1.17, "hydrogen_bonds_accepted": 0, "angle_from_the_leaving_atom": 84}, {"atoms": "Si2–N5", "group": "NH(Si)", "length_ang": 1.738, "bond_order": 0.73, "charge": -1.2, "hydrogen_bonds_accepted": 0, "angle_from_the_leaving_atom": 83}, {"atoms": "Si2–O9", "group": "OH", "length_ang": 1.719, "bond_order": 0.62, "charge": -0.92, "hydrogen_bonds_accepted": 0, "angle_from_the_leaving_atom": 176}], "other_imaginary_modes_counted_as_real_per_cm": ["5i"]}, {"point": "the products' complex", "molecules": "Si₃H₁₀N₃O⁻ + C₄H₁₂N⁺ + SiH₅N + 3 H₂O", "free_energy_at_25_C_kJ_per_mol": {"ωB97M-V": -33.2, "PBE0-D3(BJ)": -33.0, "r²SCAN-D4": -37.4, "LC-ωPBE-D3(BJ)": -27.6, "ωB97M-V in C-PCM": -28.0}, "energy_without_thermal_terms_by_ωB97M-V_kJ_per_mol": -103.3, "centre": "Si2", "centre's_charge": 1.75, "centre's_neighbours": [{"atoms": "Si2–N7", "group": "NH₂(Si), which leaves", "length_ang": 3.947, "bond_order": 0, "charge": -1.03, "hydrogen_bonds_accepted": 1}, {"atoms": "Si2–N1", "group": "NH₂", "length_ang": 1.746, "bond_order": 0.73, "charge": -1.02, "hydrogen_bonds_accepted": 1}, {"atoms": "Si2–N3", "group": "NH(Si)", "length_ang": 1.734, "bond_order": 0.73, "charge": -1.19, "hydrogen_bonds_accepted": 0}, {"atoms": "Si2–N5", "group": "NH(Si)", "length_ang": 1.743, "bond_order": 0.7, "charge": -1.2, "hydrogen_bonds_accepted": 0}, {"atoms": "Si2–O9", "group": "O", "length_ang": 1.599, "bond_order": 0.92, "charge": -1.04, "hydrogen_bonds_accepted": 3}]}], "barrier": {"at_25_C_kJ_per_mol": {"ωB97M-V": 45.0, "PBE0-D3(BJ)": 47.6, "r²SCAN-D4": 45.3, "LC-ωPBE-D3(BJ)": 47.5, "ωB97M-V in C-PCM": 52.3}, "range_over_the_methods_kJ_per_mol": 7.3, "that_range_as_percent_of_ωB97M-V's_barrier": 16, "by_ωB97M-V_it_runs": "from the separate reactants to saddle 1", "its_parts_by_ωB97M-V_kJ_per_mol": {"energy_in_a_vacuum": -78.7, "the_continuum": 52.8, "zero_point_energy": 11.5, "thermal_enthalpy": -1.7, "minus_T_times_entropy": 61.1}, "the_same_rise_by_the_structures'_B3LYP-D4_kJ_per_mol": 55.1}, "rates": [{"celsius": 25, "barrier_by_ωB97M-V_kJ_per_mol": 45.0, "log10_of_the_rate_per_second_with_1_mol_per_L_of_etchant_with_its_parts_together": {"ωB97M-V": 4.9, "PBE0-D3(BJ)": 4.4, "r²SCAN-D4": 4.9, "LC-ωPBE-D3(BJ)": 4.5, "ωB97M-V in C-PCM": 3.6}}, {"celsius": 80, "barrier_by_ωB97M-V_kJ_per_mol": 56.6, "log10_of_the_rate_per_second_with_1_mol_per_L_of_etchant_with_its_parts_together": {"ωB97M-V": 4.5, "PBE0-D3(BJ)": 4.1, "r²SCAN-D4": 4.4, "LC-ωPBE-D3(BJ)": 4.1, "ωB97M-V in C-PCM": 3.3}}], "net_reaction": {"about": "That bond's reaction with the neutral reagent, between separate molecules in the continuum with no explicit water, each at 1 mol/L but for water, which is pure. Against eight measured equilibria, ωB97M-V's net reactions are 28 kJ/mol (109%) too favourable for the four in which HF replaces a borate's OH, and 6 (47%) off on average for the rest.", "smiles": "N[Si](N[SiH3])(N[SiH3])N[SiH3] + O >> N[SiH3] + N[Si](O)(N[SiH3])N[SiH3]", "free_energy_at_25_C_kJ_per_mol": {"ωB97M-V": -39.2, "PBE0-D3(BJ)": -34.1, "r²SCAN-D4": -42.6, "LC-ωPBE-D3(BJ)": -31.7, "CCSD(T)": -39.2, "ωB97M-V in C-PCM": -44.3}, "energy_without_thermal_terms_by_ωB97M-V_kJ_per_mol": -21.9}, "starts_in_the_search": 8571, "series": ["Si(NH₂)–NHSiH₃, with NH₂ or NHSiH₃ on the centre, in which what changes is the number of NHSiH₃ groups on the centre", "Si(NHSiH₃)₂(NH₂)–NHSiH₃ with each etchant"], "structures_ang": {"the separate cluster": ["N -1.683 1.967 0.838", "Si -0.598 0.756 0.290", "N 0.693 1.296 -0.725", "Si 1.184 0.576 -2.216", "N 0.126 0.011 1.661", "Si 1.791 -0.418 1.836", "N -1.451 -0.433 -0.621", "Si -1.485 -2.130 -0.303", "H -1.323 2.717 1.427", "H -2.371 2.342 0.186", "H 1.184 2.150 -0.459", "H 2.419 1.266 -2.667", "H 1.474 -0.873 -2.068", "H 0.166 0.707 -3.294", "H -0.473 -0.176 2.466", "H 2.691 0.764 1.925", "H 2.274 -1.250 0.705", "H 1.926 -1.196 3.094", "H -2.026 -0.116 -1.403", "H -2.265 -2.776 -1.390", "H -2.129 -2.464 0.996", "H -0.123 -2.722 -0.276"], "the reactants' complex": ["N -0.598 -2.159 -0.045", "Si -1.938 -1.070 -0.191", "N -1.341 0.517 -0.415", "Si -2.031 1.952 0.243", "N -2.882 -1.538 -1.555", "Si -3.250 -0.550 -2.923", "N -3.013 -1.059 1.161", "Si -4.734 -1.186 1.093", "O 0.830 1.022 -2.246", "C 2.531 -0.314 0.889", "N 2.151 0.638 1.984", "C 1.999 2.015 1.411", "C 3.221 0.648 3.033", "C 0.854 0.205 2.597", "O 3.372 1.371 -2.132", "O 0.924 -1.588 -2.425", "O 3.685 -1.421 -2.216", "H 0.044 -2.000 0.731", "H -0.826 -3.154 -0.074", "H -0.545 0.671 -1.069", "H -1.843 2.069 1.714", "H -1.357 3.113 -0.394", "H -3.492 2.061 -0.010", "H -3.194 -2.508 -1.612", "H -4.143 -1.332 -3.815", "H -2.047 -0.152 -3.700", "H -3.947 0.702 -2.532", "H -2.605 -0.997 2.094", "H -5.257 -0.974 2.467", "H -5.203 -2.517 0.623", "H -5.338 -0.171 0.193", "H 0.432 1.436 -3.024", "H 3.485 0.011 0.462", "H 2.624 -1.319 1.317", "H 1.748 -0.296 0.125", "H 1.700 2.696 2.216", "H 1.232 1.984 0.630", "H 2.960 2.322 0.983", "H 2.927 1.349 3.822", "H 3.318 -0.366 3.439", "H 4.161 0.966 2.568", "H 0.084 0.218 1.819", "H 0.598 0.905 3.400", "H 0.978 -0.809 2.996", "H 2.344 1.279 -2.212", "H 3.653 1.811 -2.946", "H 0.859 -0.574 -2.408", "H 0.442 -1.862 -1.607", "H 3.709 -0.437 -2.192", "H 2.716 -1.607 -2.265"], "saddle 1": ["N -0.344 -2.544 2.117", "Si -0.274 -1.322 0.866", "N 0.008 -2.349 -0.534", "Si 0.402 -4.018 -0.652", "N 1.137 -0.332 0.896", "Si 2.596 -0.608 0.030", "N -1.747 -0.529 0.428", "Si -2.916 -1.110 -0.692", "O -0.604 0.159 2.955", "C -1.533 2.687 -1.505", "N -0.197 2.523 -2.165", "C -0.097 1.145 -2.745", "C 0.888 2.715 -1.149", "C -0.049 3.538 -3.256", "O 1.496 -0.550 4.373", "O -0.752 2.598 2.143", "O 2.204 -3.092 3.053", "H -0.924 -3.354 1.895", "H -0.648 -2.179 3.018", "H 0.014 -1.865 -1.432", "H -0.601 -4.874 0.038", "H 0.430 -4.390 -2.090", "H 1.724 -4.366 -0.062", "H 1.168 0.384 1.618", "H 3.556 0.457 0.422", "H 2.425 -0.548 -1.445", "H 3.233 -1.921 0.331", "H -2.039 0.223 1.049", "H -4.112 -0.232 -0.592", "H -2.443 -1.075 -2.101", "H -3.349 -2.509 -0.424", "H -1.433 -0.076 3.394", "H -1.591 3.695 -1.080", "H -2.314 2.542 -2.261", "H -1.621 1.933 -0.715", "H 0.886 1.036 -3.218", "H -0.211 0.421 -1.932", "H -0.897 1.019 -3.484", "H 0.795 3.722 -0.726", "H 0.766 1.957 -0.367", "H 1.856 2.596 -1.649", "H 0.931 3.401 -3.729", "H -0.123 4.538 -2.813", "H -0.851 3.383 -3.987", "H 0.675 -0.292 3.836", "H 1.819 -1.371 3.954", "H -0.704 1.631 2.492", "H -0.765 3.150 2.937", "H 1.301 -2.972 2.635", "H 2.830 -2.972 2.323"], "intermediate 1": ["N -0.387 -2.527 2.242", "Si -0.344 -1.106 1.164", "N -0.022 -2.182 -0.319", "Si 0.248 -3.851 -0.542", "N 1.175 -0.250 0.925", "Si 2.503 -0.751 -0.033", "N -1.854 -0.521 0.470", "Si -2.747 -1.287 -0.779", "O -0.583 -0.002 2.646", "C -1.501 2.528 -1.445", "N -0.192 2.534 -2.177", "C -0.028 1.238 -2.911", "C 0.926 2.693 -1.192", "C -0.167 3.670 -3.153", "O 1.475 -0.460 4.400", "O -0.567 2.637 2.169", "O 2.162 -2.971 3.166", "H -0.810 -3.375 1.866", "H -0.798 -2.368 3.161", "H 0.047 -1.662 -1.192", "H -0.821 -4.692 0.074", "H 0.278 -4.160 -1.999", "H 1.524 -4.367 0.037", "H 1.376 0.515 1.566", "H 3.613 0.211 0.238", "H 2.275 -0.715 -1.503", "H 3.039 -2.104 0.286", "H -2.346 0.215 0.973", "H -4.066 -0.590 -0.852", "H -2.151 -1.183 -2.138", "H -3.044 -2.728 -0.548", "H -1.423 -0.169 3.097", "H -1.602 3.477 -0.905", "H -2.308 2.416 -2.178", "H -1.501 1.685 -0.745", "H 0.933 1.255 -3.438", "H -0.049 0.422 -2.182", "H -0.856 1.134 -3.623", "H 0.793 3.644 -0.663", "H 0.887 1.854 -0.487", "H 1.876 2.689 -1.740", "H 0.797 3.658 -3.676", "H -0.290 4.608 -2.599", "H -0.990 3.536 -3.865", "H 0.720 -0.264 3.788", "H 1.841 -1.296 4.046", "H -0.569 1.656 2.354", "H -0.496 3.051 3.040", "H 1.246 -2.864 2.756", "H 2.776 -2.882 2.421"], "saddle 2": ["N -1.890 -0.438 -3.150", "Si -0.940 -0.271 -1.661", "N 0.806 -0.185 -1.740", "Si 1.841 -1.535 -1.970", "N -1.780 -0.137 -0.131", "Si -2.424 -1.474 0.733", "N -1.022 1.718 -1.850", "Si -2.527 2.622 -1.936", "O -0.844 -2.040 -1.440", "C 1.585 -1.875 2.328", "N 1.773 -0.427 2.666", "C 2.501 0.255 1.546", "C 0.434 0.219 2.854", "C 2.570 -0.307 3.930", "O 0.312 2.784 0.015", "O 2.707 2.761 -1.076", "O -4.579 -0.777 -2.468", "H -1.886 0.338 -3.809", "H -1.740 -1.295 -3.682", "H 1.257 0.726 -1.774", "H 3.211 -0.981 -2.190", "H 1.955 -2.461 -0.814", "H 1.524 -2.361 -3.167", "H -2.005 0.778 0.250", "H -3.213 -0.898 1.864", "H -3.377 -2.312 -0.049", "H -1.433 -2.390 1.353", "H -0.454 1.951 -2.673", "H -3.355 2.229 -3.102", "H -2.229 4.073 -2.054", "H -3.296 2.395 -0.691", "H -1.372 -2.585 -2.035", "H 1.050 -2.357 3.154", "H 1.002 -1.943 1.404", "H 2.572 -2.331 2.191", "H 1.898 0.163 0.635", "H 3.474 -0.233 1.415", "H 2.633 1.311 1.809", "H -0.125 0.135 1.914", "H -0.094 -0.300 3.662", "H 0.589 1.273 3.112", "H 2.696 0.757 4.161", "H 2.022 -0.811 4.735", "H 3.545 -0.783 3.773", "H 0.284 2.197 0.784", "H -0.384 2.201 -0.927", "H 3.103 1.900 -0.878", "H 1.801 2.741 -0.625", "H -4.564 -1.375 -1.705", "H -3.612 -0.644 -2.693"], "intermediate 2": ["N 3.294 0.153 -1.161", "Si 1.633 -0.383 -0.995", "N 1.250 -1.859 -0.145", "Si 0.863 -3.351 -0.909", "N 0.351 0.719 -1.410", "Si -0.382 0.870 -2.956", "N 1.634 0.602 0.919", "Si 2.711 0.144 2.248", "O 1.532 -1.136 -2.568", "C -2.609 0.693 1.166", "N -2.777 -0.795 1.115", "C -2.454 -1.286 -0.265", "C -1.850 -1.437 2.103", "C -4.193 -1.150 1.456", "O 1.756 3.339 0.454", "O -0.797 3.642 0.152", "O 3.147 2.968 -1.758", "H 3.877 0.288 -0.339", "H 3.851 -0.308 -1.878", "H 1.150 -1.866 0.866", "H 0.577 -4.326 0.182", "H -0.343 -3.314 -1.778", "H 1.971 -3.921 -1.722", "H 0.024 1.398 -0.729", "H -1.361 1.991 -2.846", "H 0.552 1.225 -4.059", "H -1.150 -0.324 -3.396", "H 0.663 0.497 1.234", "H 2.403 -1.244 2.658", "H 2.523 1.054 3.404", "H 4.108 0.240 1.769", "H 2.342 -1.506 -2.939", "H -1.572 0.936 0.914", "H -3.289 1.146 0.435", "H -2.848 1.038 2.178", "H -3.146 -0.813 -0.971", "H -2.573 -2.375 -0.283", "H -1.421 -1.006 -0.499", "H -0.822 -1.163 1.845", "H -2.104 -1.074 3.106", "H -1.977 -2.525 2.044", "H -4.298 -2.241 1.413", "H -4.410 -0.784 2.466", "H -4.855 -0.673 0.724", "H 2.137 3.895 1.148", "H 1.736 1.643 0.738", "H -0.937 3.647 -0.806", "H 0.215 3.550 0.271", "H 2.640 3.197 -0.918", "H 3.230 1.987 -1.679"], "saddle 3": ["N -0.486 -1.768 -3.265", "Si -0.213 -1.827 -1.556", "N 1.389 -1.579 -0.926", "Si 2.443 -2.770 -0.269", "N -1.561 -1.515 -0.504", "Si -2.074 -2.491 0.806", "N -0.221 0.523 -1.767", "Si 0.720 1.316 -3.014", "O -0.101 -3.531 -1.353", "C 1.831 1.929 1.149", "N 1.384 1.185 2.372", "C 0.245 0.275 2.021", "C 2.526 0.372 2.904", "C 0.938 2.164 3.415", "O -2.982 1.025 -1.462", "O -3.297 1.455 1.083", "O -2.534 3.384 -2.462", "H -0.990 -1.002 -3.700", "H -0.726 -2.646 -3.722", "H 1.770 -0.639 -0.908", "H 3.661 -2.051 0.196", "H 1.883 -3.492 0.903", "H 2.888 -3.802 -1.245", "H -2.105 -0.660 -0.672", "H -3.053 -1.708 1.611", "H -2.751 -3.760 0.410", "H -0.953 -2.880 1.703", "H 0.059 0.810 -0.828", "H -0.001 1.172 -4.299", "H 2.057 0.682 -3.106", "H 0.919 2.763 -2.736", "H -0.865 -4.042 -1.651", "H 2.172 1.201 0.403", "H 0.982 2.503 0.760", "H 2.652 2.599 1.430", "H -0.584 0.882 1.640", "H -0.061 -0.263 2.926", "H 0.583 -0.428 1.252", "H 2.838 -0.337 2.130", "H 3.350 1.050 3.156", "H 2.184 -0.163 3.798", "H 0.613 1.604 4.300", "H 1.781 2.818 3.665", "H 0.106 2.750 3.008", "H -3.738 0.602 -1.892", "H -1.241 0.738 -1.819", "H -3.182 0.600 1.522", "H -3.199 1.253 0.089", "H -2.730 2.449 -2.101", "H -2.325 3.251 -3.397"], "the products' complex": ["N -0.789 -1.681 2.630", "Si -1.461 -0.299 1.800", "N -0.223 0.909 1.925", "Si -0.461 2.601 2.121", "N -2.837 0.430 2.583", "Si -4.353 0.801 1.858", "N -0.297 -2.638 -1.159", "Si -0.113 -2.417 -2.865", "O -1.916 -0.731 0.329", "C 3.251 -0.318 -1.781", "N 2.863 0.999 -1.178", "C 3.273 1.026 0.263", "C 1.377 1.179 -1.281", "C 3.550 2.109 -1.915", "O -3.650 -2.675 -0.039", "O -2.084 1.027 -1.594", "O 1.510 -2.328 1.048", "H -1.344 -2.537 2.596", "H -0.489 -1.532 3.594", "H 0.731 0.617 1.721", "H -1.434 3.170 1.149", "H 0.847 3.278 1.914", "H -0.953 2.969 3.477", "H -2.747 0.675 3.570", "H -4.212 1.640 0.638", "H -5.129 -0.404 1.453", "H -5.170 1.551 2.849", "H -0.586 -3.573 -0.867", "H 0.970 -3.307 -3.358", "H -1.330 -2.723 -3.672", "H 0.252 -1.006 -3.120", "H -0.885 -1.943 -0.662", "H 4.338 -0.433 -1.690", "H 2.952 -0.320 -2.836", "H 2.734 -1.115 -1.236", "H 2.786 0.191 0.778", "H 2.956 1.982 0.698", "H 4.363 0.922 0.316", "H 0.887 0.366 -0.738", "H 1.097 1.155 -2.340", "H 1.115 2.146 -0.837", "H 4.634 1.960 -1.836", "H 3.234 2.077 -2.964", "H 3.260 3.062 -1.457", "H -4.487 -2.363 0.333", "H -3.003 -1.919 0.124", "H -2.020 0.362 -0.836", "H -2.820 1.603 -1.346", "H 1.050 -2.431 0.181", "H 0.760 -2.111 1.662"]}, "run_times": ["search by a learned potential (OrbMol-v2) plus a model of solvation (50 atoms): 1,860 s on 32 vCPUs (Intel Xeon).", "convergence of saddles, with the descents to their ends, by B3LYP-D4 in C-PCM water, in PySCF, 4 runs (50 atoms): 2,031 to 4,046 s each on 16 vCPUs (AMD EPYC, Intel Xeon).", "relaxation of the lowest candidates by B3LYP-D4 in C-PCM water, in PySCF, 5 runs (50 atoms): 283 to 1,935 s each on 16 vCPUs (AMD EPYC, Intel Xeon).", "vibrations by B3LYP-D4 in C-PCM water, in PySCF, 21 runs (50 atoms): 786 to 2,628 s each on 32 vCPUs (AMD EPYC, Intel Xeon).", "def2-TZVPD single points in PySCF, in four functionals in SMD water, and in ωB97M-V also in C-PCM and a vacuum, 9 runs (50 atoms): 1,266 to 1,977 s each on 16 vCPUs (AMD EPYC, Intel Xeon).", "search by a learned potential (OrbMol-v2) plus a model of solvation, 3 runs (18 to 28 atoms): 270 to 2,044 s each on 16 vCPUs (AMD EPYC).", "relaxation of the lowest candidates by B3LYP-D4 in C-PCM water, in PySCF, 3 runs (18 to 28 atoms): 179 to 419 s each on 8 vCPUs (AMD EPYC).", "vibrations by B3LYP-D4 in C-PCM water, in PySCF, 3 runs (18 to 28 atoms): 224 to 659 s each on 16 vCPUs (AMD EPYC).", "search by a learned potential (OrbMol-v2) plus a model of solvation, 2 runs (3 to 7 atoms): 10 to 22 s each on 4 vCPUs (AMD EPYC).", "relaxation of the lowest candidates by B3LYP-D4 in C-PCM water, in PySCF, 2 runs (3 to 7 atoms): 17 to 19 s each on 4 vCPUs (AMD EPYC).", "vibrations by B3LYP-D4 in C-PCM water, in PySCF, 2 runs (3 to 7 atoms): 7 to 32 s each on 4 vCPUs (AMD EPYC).", "def2-TZVPD single points in PySCF, in four functionals in SMD water, and in ωB97M-V also in C-PCM and a vacuum, 5 runs (3 to 28 atoms): 18 to 758 s each on 4 vCPUs (AMD EPYC)."]}